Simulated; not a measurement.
{"material": "amorphous SiO₂/largely crystalline HfO₂ with an oxide layer of 75% Ba and 25% V", "family": "dipole layers between amorphous silica and largely crystalline hafnia", "design": {"dopant": "V", "codopant": "Ba", "share": 75}, "added_cations_1e14_per_cm2": {"Ba": 5.44, "V": 1.81}, "method": "Learned potentials made this structure. NEP89 quenched the two films, and PET-MAD relaxed them, and then, with every mass set to 25 u, melted the middle of the stack at 5000 K, held it at 3200 K for 4.5 ps, cooled it to 1400 K in 9 ps and then to 100 K, and relaxed it. r²SCAN at 500 eV (PAW, Γ point, dipole correction) then relaxed it for up to 12 steps, towards 0.12 eV/Å. Atoms tagged 0 stayed where the potentials put them, and those tagged 2 moved as one body. The undoped stacks' and crystalline oxides' values were calculated beforehand in the DFT code, with the same PAW files. A threshold shift is the vacuum step of a blank, which is the same stack with a layer of HfO₂, less this stack's.", "check_against_measurements": "This method missed its check: for six elements, differences between mean shifts were 0.32 V off, where 0.25 was allowed and predicting no change gives 0.44. That supports a large change's direction, and not its size. The other quantities are unchecked. No measured shift was compared for Ba. No measured shift was compared for V.", "limits": "There is no silicon channel, gate metal or fixed charge, and the layer was put at the interface by hand. The potentials have no explicit long-range electrostatics. PET-MAD's energies favour large dipoles more than r²SCAN's do, so it probably exaggerates differences between layers. The slab's free faces can set its gap. The melt's height is fixed by an assumed volume for each oxide, which the added thickness mostly repeats.", "note": "This is one small glass. Its step scatters from glass to glass by 0.6 to 1.2 V, depending on the layer, so only the mean of many is a prediction. A state's shares are as the DFT code divides it among the atoms, and another division would give other shares.", "zero_of_the_shifts": "The blank only adds HfO₂ to HfO₂, which should shift nothing, yet its vacuum step lies 0.26 ± 0.05 V from that of the stack with no layer, for an unknown cause. So the zero of these shifts is unsure by about that much, and those from the blank were mostly more negative than the measured ones.", "threshold_shift_of_all_cells_V": {"mean": -1.229, "standard_error": 0.091, "cells": 128, "mean_from_the_stack_with_no_layer": -0.965}, "r2SCAN": {"vacuum_step_hafnia_less_silica_eV": -2.007, "slab_gap_eV": 2.581, "highest_filled_state_shares": {"Si": 0.05, "O": 0.95, "Hf": 0.0, "Ba": 0.0, "V": 0.0}, "lowest_empty_state_shares": {"Si": 0.0, "O": 0.29, "Hf": 0.04, "Ba": 0.01, "V": 0.66}, "threshold_shift_V": 0.467, "largest_force_left_eV_per_angstrom": 0.072, "dopants": {"Ba": {"effective_coordination_number": 5.63, "oxygen_bond_angstrom": 2.722, "share_of_its_oxygens_on_Si": 0.39, "share_of_its_oxygens_on_Hf": 0.54}, "V": {"effective_coordination_number": 3.82, "oxygen_bond_angstrom": 1.713, "share_of_its_oxygens_on_Si": 0.12, "share_of_its_oxygens_on_Hf": 0.5}}, "Si_O_Si_bridges": 46, "oxygens_on_one_Si": 5, "O_O_bonds": 0}, "structure_from_the_learned_potentials": {"cell_angstrom": [10.5, 10.5, 30.0], "elements": "Si O Si O O O O Si Si Si O Si Si O O O O O Si O O O Si Si O O Si O O Si Si O Si O O O O O Si O O Si O O O O O Si Si O O O O Si Si O O O O O O Si Si O O O O Si O Si O O O Hf Hf O Hf Hf O Hf Hf O O O O O O O O O Hf Hf Hf O O O O O O O Hf Hf Hf Hf O O O O Hf O O O Hf O O Hf O O O O O Hf O O O O O Hf O O O O Hf O Hf Hf Hf Hf O O O O O Hf Ba O Ba O O O V Ba Ba O Ba O Ba O O O V O O", "tags": "1111100100001101100111010101011000010011100001010010110000011100101110112221112112112111112221111212111212121111121222121121221211121111121112211111111111111111111", "positions_angstrom": [[6.258, 6.811, 9.582], [8.571, 1.974, 12.059], [1.326, 4.276, 10.6], [2.095, 0.825, 16.366], [7.104, 0.388, 9.613], [4.228, 0.771, 5.995], [3.615, 0.023, 8.35], [10.488, 6.908, 10.116], [8.544, 1.323, 6.111], [1.654, 8.799, 6.615], [7.317, 7.693, 6.092], [6.32, 3.353, 6.147], [7.929, 6.092, 11.84], [7.508, 3.244, 9.953], [10.498, 6.438, 8.536], [6.583, 5.979, 10.937], [9.027, 6.832, 10.887], [3.289, 8.769, 6.446], [4.272, 9.977, 6.965], [6.63, 8.344, 9.981], [0.37, 10.296, 12.334], [7.696, 0.606, 14.231], [1.027, 1.058, 5.826], [6.064, 3.12, 9.19], [3.034, 5.487, 8.012], [5.068, 2.16, 10.029], [7.544, 6.204, 6.735], [0.494, 8.41, 10.483], [8.376, 9.32, 7.975], [4.839, 1.34, 11.381], [8.695, 3.322, 11.102], [3.107, 3.1, 7.121], [0.102, 6.146, 6.957], [7.594, 2.522, 5.563], [7.888, 10.376, 5.695], [10.132, 3.633, 10.566], [9.104, 5.886, 6.428], [1.35, 9.315, 8.157], [2.771, 2.928, 12.958], [9.667, 0.096, 9.972], [0.888, 5.848, 10.9], [2.081, 4.222, 7.657], [1.308, 1.248, 7.432], [0.946, 4.78, 6.649], [2.177, 1.953, 5.048], [1.582, 3.574, 12.075], [8.712, 1.345, 7.756], [6.503, 9.776, 10.617], [7.343, 9.203, 6.695], [6.665, 4.953, 6.155], [6.061, 1.665, 12.448], [1.139, 9.95, 5.568], [5.013, 10.236, 11.08], [3.928, 5.388, 9.361], [8.544, 0.18, 8.879], [5.803, 9.532, 7.087], [6.145, 2.661, 7.626], [0.892, 7.412, 6.307], [7.179, 6.339, 8.314], [8.274, 4.52, 12.18], [1.44, 3.699, 9.039], [0.471, 10.042, 10.792], [2.012, 0.276, 8.543], [4.918, 3.121, 5.31], [3.076, 4.777, 10.551], [10.025, 1.533, 5.466], [1.691, 0.417, 10.105], [7.514, 0.923, 12.666], [5.299, 4.529, 9.107], [3.613, 2.255, 5.821], [4.641, 6.862, 9.487], [7.448, 9.932, 11.97], [2.082, 9.548, 23.103], [9.088, 7.876, 24.233], [0.349, 5.44, 22.625], [0.263, 6.01, 20.648], [9.068, 2.525, 21.99], [2.28, 1.956, 18.06], [9.098, 4.45, 23.13], [4.602, 5.425, 17.211], [5.468, 7.378, 20.303], [7.339, 6.631, 24.361], [9.395, 4.507, 18.599], [7.272, 1.015, 21.873], [5.586, 1.484, 23.807], [5.445, 6.666, 18.488], [0.569, 8.559, 20.363], [7.366, 6.5, 20.652], [5.995, 1.876, 15.968], [6.716, 3.903, 18.067], [3.829, 0.149, 23.64], [7.33, 0.148, 23.652], [5.586, 7.885, 24.226], [5.918, 9.392, 20.141], [3.886, 3.489, 21.706], [9.007, 1.549, 20.126], [2.164, 0.314, 19.589], [3.841, 9.071, 24.943], [8.777, 4.563, 15.864], [9.089, 1.48, 23.823], [0.129, 0.113, 19.83], [6.711, 10.474, 15.909], [4.116, 0.025, 19.97], [3.849, 5.443, 22.623], [3.866, 6.105, 20.733], [2.088, 1.484, 23.805], [6.155, 5.61, 16.037], [2.077, 6.977, 22.426], [7.961, 5.303, 17.405], [3.8, 0.945, 21.757], [7.129, 0.628, 17.899], [8.729, 9.392, 20.086], [2.086, 2.612, 21.954], [5.599, 4.457, 23.12], [10.313, 0.402, 15.075], [0.328, 0.146, 23.65], [5.579, 6.976, 22.421], [3.838, 6.629, 24.364], [0.032, 7.522, 15.985], [0.334, 9.066, 24.952], [5.659, 1.691, 19.994], [7.372, 0.368, 19.901], [7.328, 9.069, 24.952], [1.9, 6.143, 18.681], [2.098, 4.454, 23.122], [0.339, 6.625, 24.37], [7.355, 3.569, 21.564], [7.354, 5.441, 22.623], [0.278, 3.563, 21.526], [10.485, 9.424, 17.903], [3.499, 1.724, 12.127], [5.588, 9.549, 23.091], [5.603, 2.287, 17.883], [3.588, 8.531, 19.827], [0.797, 4.477, 19.089], [9.203, 7.461, 20.354], [5.628, 2.57, 22.045], [2.085, 7.88, 24.232], [3.99, 3.472, 17.577], [1.27, 3.65, 17.305], [0.426, 0.966, 21.758], [9.092, 6.973, 22.425], [9.082, 9.544, 23.106], [2.104, 7.249, 20.323], [9.574, 8.704, 13.626], [2.076, 9.523, 14.451], [6.441, 3.796, 14.19], [5.278, 9.293, 15.577], [8.254, 9.059, 16.168], [4.134, 0.783, 18.109], [1.439, 0.541, 14.767], [1.37, 4.943, 15.112], [9.304, 2.195, 16.734], [3.718, 3.982, 13.713], [5.14, 7.342, 14.029], [0.356, 1.472, 18.408], [2.791, 8.821, 16.869], [1.849, 2.157, 14.094], [7.592, 6.846, 13.203], [8.84, 7.16, 18.247], [9.549, 8.334, 17.057], [3.423, 6.374, 15.997], [2.096, 3.052, 19.849]]}, "structure_after_r2SCAN": {"cell_angstrom": [10.5, 10.5, 30.0], "elements": "Si O Si O O O O Si Si Si O Si Si O O O O O Si O O O Si Si O O Si O O Si Si O Si O O O O O Si O O Si O O O O O Si Si O O O O Si Si O O O O O O Si Si O O O O Si O Si O O O Hf Hf O Hf Hf O Hf Hf O O O O O O O O O Hf Hf Hf O O O O O O O Hf Hf Hf Hf O O O O Hf O O O Hf O O Hf O O O O O Hf O O O O O Hf O O O O Hf O Hf Hf Hf Hf O O O O O Hf Ba O Ba O O O V Ba Ba O Ba O Ba O O O V O O", "tags": "1111100100001101100111010101011000010011100001010010110000011100101110112221112112112111112221111212111212121111121222121121221211121111121112211111111111111111111", "positions_angstrom": [[6.249, 6.815, 9.561], [8.581, 1.959, 12.048], [1.336, 4.286, 10.601], [2.137, 0.643, 16.199], [7.105, 0.39, 9.607], [4.228, 0.771, 5.995], [3.615, 0.023, 8.35], [10.47, 6.903, 10.113], [8.544, 1.323, 6.111], [1.654, 8.799, 6.615], [7.317, 7.693, 6.092], [6.32, 3.353, 6.147], [7.89, 6.06, 11.816], [7.514, 3.23, 9.931], [10.498, 6.438, 8.536], [6.54, 5.979, 10.924], [9.007, 6.798, 10.884], [3.289, 8.769, 6.446], [4.272, 9.977, 6.965], [6.657, 8.331, 9.961], [0.428, 10.297, 12.354], [7.752, 0.567, 14.211], [1.027, 1.058, 5.826], [6.061, 3.115, 9.186], [3.034, 5.487, 8.012], [5.076, 2.154, 10.041], [7.544, 6.204, 6.735], [0.452, 8.41, 10.51], [8.376, 9.32, 7.975], [4.852, 1.29, 11.363], [8.696, 3.306, 11.079], [3.107, 3.1, 7.121], [0.102, 6.146, 6.957], [7.594, 2.522, 5.563], [7.888, 10.376, 5.695], [10.137, 3.64, 10.575], [9.104, 5.886, 6.428], [1.35, 9.315, 8.157], [2.75, 2.816, 12.935], [9.659, 0.098, 9.989], [0.877, 5.854, 10.911], [2.081, 4.222, 7.657], [1.308, 1.248, 7.432], [0.946, 4.78, 6.649], [2.177, 1.953, 5.048], [1.612, 3.543, 12.049], [8.712, 1.345, 7.756], [6.52, 9.758, 10.596], [7.343, 9.203, 6.695], [6.665, 4.953, 6.155], [6.075, 1.59, 12.438], [1.139, 9.95, 5.568], [5.024, 10.194, 11.048], [3.929, 5.401, 9.354], [8.544, 0.18, 8.879], [5.803, 9.532, 7.087], [6.145, 2.661, 7.626], [0.892, 7.412, 6.307], [7.179, 6.339, 8.314], [8.229, 4.489, 12.149], [1.466, 3.697, 9.052], [0.476, 10.051, 10.799], [2.012, 0.276, 8.543], [4.918, 3.121, 5.31], [3.08, 4.841, 10.572], [10.025, 1.533, 5.466], [1.687, 0.419, 10.103], [7.547, 0.881, 12.645], [5.288, 4.522, 9.119], [3.613, 2.255, 5.821], [4.638, 6.878, 9.438], [7.479, 9.898, 11.942], [1.954, 9.36, 23.01], [8.96, 7.688, 24.14], [0.221, 5.252, 22.531], [0.117, 5.804, 20.548], [8.942, 2.328, 21.9], [2.152, 1.723, 17.936], [8.969, 4.262, 23.037], [4.598, 5.225, 17.149], [5.323, 7.229, 20.222], [7.21, 6.443, 24.268], [9.234, 4.222, 18.526], [7.157, 0.827, 21.781], [5.458, 1.296, 23.714], [5.235, 6.607, 18.392], [0.432, 8.369, 20.402], [7.233, 6.333, 20.548], [5.948, 1.742, 15.896], [6.417, 3.881, 17.982], [3.701, -0.039, 23.547], [7.202, -0.04, 23.558], [5.457, 7.697, 24.133], [5.814, 9.227, 20.058], [3.755, 3.309, 21.596], [8.931, 1.346, 20.053], [2.067, 0.136, 19.529], [3.712, 8.883, 24.85], [8.646, 4.33, 15.776], [8.96, 1.292, 23.73], [0.04, -0.112, 19.737], [6.713, 10.353, 15.849], [4.017, -0.136, 19.896], [3.721, 5.255, 22.53], [3.729, 5.926, 20.644], [1.959, 1.296, 23.712], [6.142, 5.542, 15.973], [1.949, 6.789, 22.333], [7.879, 5.105, 17.318], [3.701, 0.776, 21.678], [7.045, 0.51, 17.823], [8.622, 9.19, 19.874], [1.958, 2.419, 21.86], [5.471, 4.269, 23.027], [10.4, 0.071, 15.004], [0.2, -0.042, 23.557], [5.451, 6.788, 22.327], [3.71, 6.441, 24.27], [-0.058, 7.259, 15.81], [0.206, 8.878, 24.858], [5.56, 1.533, 19.905], [7.28, 0.194, 19.799], [7.2, 8.881, 24.858], [1.743, 5.938, 18.597], [1.97, 4.266, 23.028], [0.211, 6.437, 24.277], [7.23, 3.38, 21.478], [7.225, 5.253, 22.53], [0.154, 3.37, 21.467], [10.637, 9.002, 17.862], [3.498, 1.634, 12.1], [5.459, 9.361, 22.998], [5.476, 2.135, 17.791], [3.452, 8.376, 19.813], [0.65, 4.264, 18.991], [9.082, 7.27, 20.255], [5.496, 2.383, 21.949], [1.956, 7.692, 24.138], [3.842, 3.274, 17.47], [1.105, 3.404, 17.224], [0.319, 0.767, 21.672], [8.963, 6.785, 22.332], [8.954, 9.356, 23.012], [1.971, 7.061, 20.226], [9.585, 8.552, 13.501], [2.202, 9.319, 14.302], [6.423, 3.698, 14.146], [5.31, 9.146, 15.519], [8.323, 9.009, 16.171], [4.043, 0.607, 18.036], [1.488, 0.313, 14.588], [1.397, 4.809, 15.077], [9.325, 1.977, 16.445], [3.708, 3.835, 13.725], [5.068, 7.176, 13.966], [0.239, 1.099, 18.191], [2.875, 8.651, 16.782], [1.794, 2.014, 14.013], [7.564, 6.797, 13.19], [8.801, 6.917, 18.128], [9.568, 8.093, 16.962], [3.416, 6.18, 15.93], [1.911, 2.827, 19.748]]}, "run_times": ["melt and quench of 2 cells with the learned potential PET-MAD, 64 runs (163 atoms): 2,195 to 5,053 s each on 4 vCPUs (AMD EPYC, Intel Xeon).", "r²SCAN relaxation, 128 runs (163 atoms): 127 to 901 s each on 16 vCPUs (AMD EPYC, Intel Xeon).", "HSE06 single point, 4 runs (163 atoms): 440 to 866 s each on 16 vCPUs (AMD EPYC, Intel Xeon)."]}